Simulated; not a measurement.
{"formula": "SrAl2Ge2", "space_group": "P-3m1", "property": "Seebeck coefficient against doping and temperature", "of": {"carriers": "holes"}, "method": {"name": "Boltzmann equation at a constant relaxation time, on HSE06's bands with spin–orbit coupling, as our own script fitted them to its levels and r²SCAN's", "program": "The DFT code and BoltzTraP2 26.3.1", "known_error": "In our tests on five undoped semimetals at 300 K, it had the wrong sign in two, and missed the measured coefficients by 8 to 79 μV/K, while it gave another, Fe₂VAl, a false gap of about 1 eV. In later tests with the DFT code on ScAs and WSi₂, whose bands overlap by over 1 eV, it had the right signs, and missed their small coefficients by up to 7 μV/K. Our only test on a doped crystal whose bands overlap by over 0.1 eV in r²SCAN was Cu₃SbSe₄, which is really a semiconductor, and there it missed measured coefficients by up to 370 μV/K."}, "notes": ["BoltzTraP2 interpolated the bands from 636 k-points that symmetry leaves distinct, and misses further points near the edges by about 1 meV.", "Each mass is that of one parabolic band with as many holes and the same conductivity or Seebeck coefficient. Those are of the holes alone, and count the undoped crystal's own among them.", "The values without an axis are for grains of all orientations side by side.", "While one sign of carrier conducts, the coefficient depends on how the relaxation time changes with energy, and not on its length. The second set of values has scattering in proportion to the density of states, which in doped crystals missed measurements by more, nearly always falling short, and sometimes had the wrong sign. Among undoped semimetals it had the measured sign in CoSi, NbP, NbAs, TaAs and ScAs, but on r²SCAN's bands not in Fe₂VAl.", "Doping only moves the Fermi level in the static crystal's bands, which is crude at 10²¹ per cm³. Phonon drag and polarons are left out, and whether the crystal can be so doped or so heated isn't calculated."], "caution": "Some of these results are doubtful; see the notes after them.", "values": {"net_doping_per_cm3": [1e+18, 1e+19, 1e+20, 1e+21], "seebeck_coefficient_microvolt_per_K": {"300 K": [-74, -60, 60, 28], "600 K": [-81, -70, 41, 54], "900 K": [-84, -78, -2, 77]}, "seebeck_coefficient_with_scattering_by_density_of_states_microvolt_per_K": {"300 K": [-2, 7, 27, 7], "600 K": [-15, -10, 24, 10], "900 K": [-29, -26, 2, 15]}, "seebeck_coefficient_by_axis_microvolt_per_K": {"a": {"300 K": [-88, -76, 57, 29], "600 K": [-102, -92, 21, 55], "900 K": [-109, -103, -32, 79]}, "c": {"300 K": [20, 33, 71, 28], "600 K": [48, 58, 108, 51], "900 K": [63, 70, 114, 72]}}, "conductivity_over_relaxation_time_1e18_per_ohm_m_s": {"300 K": [5.7, 5.3, 7.7, 52], "600 K": [9.9, 9.6, 9.7, 51], "900 K": [15, 15, 14, 50]}, "conductivity_over_relaxation_time_by_axis_1e18_per_ohm_m_s": {"a": {"300 K": [7.4, 6.8, 8.8, 52], "600 K": [13, 12, 11, 52], "900 K": [20, 19, 17, 51]}, "c": {"300 K": [2.3, 2.4, 5.6, 52], "600 K": [4.1, 4.2, 6.5, 49], "900 K": [6.6, 6.8, 8.6, 46]}}, "undoped_seebeck_coefficient_microvolt_per_K": {"300 K": -75, "600 K": -82, "900 K": -85}, "undoped_seebeck_coefficient_with_scattering_by_density_of_states_microvolt_per_K": {"300 K": -3, "600 K": -16, "900 K": -29}, "undoped_seebeck_coefficient_by_axis_microvolt_per_K": {"a": {"300 K": -90, "600 K": -102, "900 K": -109}, "c": {"300 K": 18, "600 K": 47, "900 K": 62}}, "undoped_conductivity_over_relaxation_time_1e18_per_ohm_m_s": {"300 K": 5.8, "600 K": 9.9, "900 K": 15}, "undoped_conductivity_over_relaxation_time_by_axis_1e18_per_ohm_m_s": {"a": {"300 K": 7.5, "600 K": 13, "900 K": 20}, "c": {"300 K": 2.3, "600 K": 4.1, "900 K": 6.6}}, "undoped_carriers_of_each_sign_per_cm3": {"300 K": 2.8e+19, "600 K": 5.1e+19, "900 K": 8.5e+19}, "fermi_level_below_the_valence_band_top_eV": {"300 K": [0.11, 0.12, 0.21, 0.57], "600 K": [0.13, 0.14, 0.21, 0.56], "900 K": [0.14, 0.14, 0.2, 0.54]}, "conductivity_mass_in_electron_masses": {"300 K": [0.32, 0.33, 0.37, 0.54], "600 K": [0.37, 0.37, 0.4, 0.55], "900 K": [0.41, 0.41, 0.43, 0.57]}, "seebeck_mass_in_electron_masses": {"300 K": [0.34, 0.36, 0.5, 0.95], "600 K": [0.45, 0.46, 0.52, 0.91], "900 K": [0.54, 0.55, 0.58, 0.9]}, "highest_power_factor_over_relaxation_time_1e10_W_per_m_K2_s": {"300 K": 4.4, "600 K": 15, "900 K": 29}, "doping_at_that_power_factor_per_cm3": {"300 K": 8e+20, "600 K": 9e+20, "900 K": 1e+21}, "seebeck_coefficient_at_that_power_factor_microvolt_per_K": {"300 K": 32, "600 K": 57, "900 K": 77}, "overlap_of_these_bands_eV": 0.13}, "structure": {"cell": {"a": 4.226, "c": 7.472}, "sites": [["Sr", "1a", 0, 0, 0], ["Al", "2d", "1/3", "2/3", 0.3762], ["Ge", "2d", "1/3", "2/3", 0.7265]], "relaxed_in": "r²SCAN", "starting_structure": "a calculated one from the Materials Project"}, "ground_state": {"method": "r²SCAN", "program": "dft", "energy_above_hull_meV_per_atom": 0, "magnetic_order": "none"}, "notes_on_the_results": {"notes": ["The bands are r²SCAN's, corrected by a fit to HSE06's own levels at 59 k-points. Near the edges the fit misses a point that is left out of it by about 2 meV, on average.", "The bands have an overlap of 0.13 eV, against an overlap of 0.22 eV in r²SCAN with spin–orbit coupling. A narrow gap or an overlap can change much with the method, and these results with it.", "Within 0.3 eV of their top, the valence bands have maxima at Γ (one valley) and at Γ (one valley, 0.16 eV lower).", "If the real crystal has a gap, even HSE06 may leave it too narrow or closed, since the structure was relaxed without one, which can move the bonds that set it.", "The undoped crystal's own electrons and holes change the coefficient by 10 μV/K or more up to 10¹⁹ per cm³ at 300 K, up to 10²⁰ at 600 K and up to 10²⁰ at 900 K, and the second set's often at heavier doping and lower temperature too. Those values, of which some even have their sign reversed, hang on the overlap, and on giving electrons and holes the same relaxation time.", "The undoped values hang on the overlap, and the coefficient above all on the assumption that electrons and holes have the same relaxation time.", "The highest power factor is sought among the dopings of 10¹⁷ to 10²¹ per cm³ that give the coefficient the carriers' own sign, and leave the Fermi level within 0.5 eV of the overlap. At 900 K it is still rising at one of those limits. At 300, 600 and 900 K its coefficient is under 100 μV/K in size, so the carriers' own conduction of heat would leave a poor thermoelectric.", "The remaining notes are on the crystal's structure and ground state.", "Learned potentials relaxed some other structures of this formula and put them higher, and DFT didn't calculate them, so one may still be lower.", "The ground state's bands, in r²SCAN, touch or overlap only slightly, and that functional can close a real gap."]}, "run_times": {"this_property": ["r²SCAN+SOC single point with band energies, 7 runs (5 atoms, 576 k-points): from 8 s (bands at 44 k-points) to 21 s (bands at 254 k-points) on 16 vCPUs (AMD EPYC), summing to 87 s.", "Gaussian-process model of a hybrid's correction to the bands, 3 runs: 1 to 2 s each on 4 vCPUs (AMD EPYC), summing to 5 s.", "HSE06+SOC single point with band energies, 2 runs (5 atoms, 75 k-points, light settings): 3.7 min (bands at 20 k-points) and 4.8 min (bands at 27 k-points) on 16 vCPUs (AMD EPYC).", "BoltzTraP2, band interpolation and Boltzmann transport (5 atoms, 5 bands, 636 irreducible k-points): 38 s on 4 vCPUs (AMD EPYC).", "BoltzTraP2, band interpolation and search for valleys (5 atoms, 5 bands, 636 irreducible k-points): 33 s on 4 vCPUs (AMD EPYC).", "Together these used 2.7 vCPU-hours."]}}